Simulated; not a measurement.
{"formula": "Ca2Pt4ZnGe3", "space_group": "P-4m2", "property": "optical response and colour of a metal", "method": {"name": "r²SCAN", "program": "dft", "known_error": "In our tests on 21 metals, its reflectance near 633 nm missed the measured one by 4 percentage points in the median, but by 19 to 28 in copper, TiN and AuAl₂, and in an earlier test by 38 in VN."}, "notes": ["The spectrum is that of independent particles, without local fields or spin–orbit coupling. The free electrons' damping isn't calculated, but taken as 0.1 eV. The transitions between bands are smeared by 0.1 eV, and their lifetimes, which would smooth peaks and dips, are left out.", "A reflectance is a flat surface's at normal incidence, and the colour is that of its mirror reflection in daylight. They and ε are means over polarisations. The film is free-standing and has that mean ε, and the sunlight is AM1.5G. The sphere is far smaller than the wavelength, and a value for a range is a mean over photon energy.", "The lowest plasmon is taken as the first energy at which ε₁ rises through zero with an ε₂ under 2, or under 5 if that zero is sharp. The strongest peak of energy loss can lie far higher. Over 8 eV ε₁ often grazes zero, so the plasmon can be many eV wide, and another zero could have counted. Its energy hasn't been tested against measurement."], "structure": {"cell": {"a": 4.239, "c": 10.352}, "sites": [["Ca", "2g", 0, 0.5, 0.2526], ["Pt", "1a", 0, 0, 0], ["Pt", "1b", 0.5, 0.5, 0], ["Pt", "2g", 0, 0.5, 0.6336], ["Zn", "1c", 0.5, 0.5, 0.5], ["Ge", "1d", 0, 0, 0.5], ["Ge", "2g", 0, 0.5, 0.8677]], "relaxed_in": "r²SCAN", "starting_structure": "a calculated one from the Alexandria database"}, "values": {"unscreened_plasma_energy_of_free_electrons_eV": 4.53, "least_unscreened_plasma_energy_over_polarisations_eV": 3.32, "polarisation_of_plasmon_and_onset": "across c", "lowest_plasmon_eV": 14.28, "interband_onset_eV": null, "reflectance_percent": {"450 nm": 48, "550 nm": 55, "633 nm": 64, "650 nm": 65}, "permittivity_at_633_nm": {"ε1": -9.9, "ε2": 13}, "interband_ε2": {"0.5 eV": 78, "0.75 eV": 50, "1 eV": 31, "1.25 eV": 23, "1.5 eV": 18, "2 eV": 11, "3 eV": 8.1, "5 eV": 6.1}, "plasmonic_quality_−ε1/ε2_at_633_nm": 0.78, "colour_CIELAB": {"L*": 80, "a*": 1, "b*": 8, "C*": 8}, "sunlight_absorbed_by_an_opaque_piece_percent": 37, "daylight_through_a_10_nm_film_percent": 37, "width_of_hyperbolic_range_eV": 0.0, "absorption_of_a_small_sphere_in_water_um2_per_um3": {"400 to 700 nm": 26, "700 to 1350 nm": 6.1}, "mean_interband_ε2_from_800_to_2500_nm": 36}, "ground_state": {"method": "r²SCAN", "program": "dft", "energy_above_hull_meV_per_atom": 0, "magnetic_order": "none"}, "notes_on_the_results": {"notes": ["The free electrons' plasma energy is 4.53 eV (5.0 across c and 3.3 along c). The plasmon is given for light polarised across c, where the crystal conducts best. That polarisation's ε₁ first rises through zero at 4.48 eV, but with an ε₂ of 6.1 that is too damped to count as a plasmon. The lowest zero that is sharp, or has little loss, is the plasmon at 14.28 eV.", "For light polarised across c, the ε₂ of the transitions between bands is already over 1 at 0.3 eV, the lowest energy that is looked at, so no onset is given. A clear window, in which it stays under 1 just above the plasmon, is looked for only where the plasmon lies under 5 eV.", "At 633 nm, by axis, ε is −5.4 + 12i across c and −19 + 13i along c. Depending on the polarisation, it reflects 56% across c and 78% along c, a contrast of 22 points.", "Between 0.5 and 5 eV, a small sphere of it in water absorbs with its most prominent peak at 2.93 eV, where its cross-section for each volume is 42 μm² per μm³ and ε is −2.5 + 4.1i for the polarisation that absorbs most. By 5 eV that cross-section has risen further, to 58. The sphere's plasmon needs ε₁ near −3.5 and a small ε₂.", "From 5.44 eV to 7.27 eV, ε₁ is negative for one polarisation and positive for another, and that is the widest of several such stretches. But to count as hyperbolic it has to be larger in size than ε₂ in both, and no such range is 0.05 eV wide. Within that stretch it comes nearest at 6.39 eV, where ε is 0.97 + 5.1i across c and −0.91 + 4.8i along c."]}, "run_times": {"this_property": ["r²SCAN single point with independent-particle optics (10 atoms, 300 k-points, 75-point k-mesh for the optics, 162 bands, k·p interpolation between the k-points): 95 s on 4 vCPUs (AMD EPYC)."]}}